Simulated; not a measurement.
{"formula": "VSb3(PO4)6", "space_group": "R3", "property": "electric field gradients and quadrupole couplings", "method": {"name": "r²SCAN+U (U = 1 eV on V)", "program": "dft", "known_error": "In our tests on 74 crystals, none a known magnet or with a U, 83 quadrupole couplings lay typically 10% from the measured ones, but small ones can be far off, and in four salts with nearly degenerate d orbitals Fe's Mössbauer splittings were mostly 1.6 to 3 times too large."}, "notes": ["The gradients are for atoms at rest. Vzz is the tensor's principal value of largest size. A coupling is the size of eQVzz/h, for the isotope's tabulated quadrupole moment Q (Stone, IAEA, INDC(NDS)-0833, 2021). A site's number counts its element's sites in the structure's order.", "Spin–orbit coupling is left out, which can move the gradients at and beside Sb. In our tests it moved some heavy elements' by next to nothing, and Bi's in Bi₂Se₃ by over half.", "The gradients are those of the magnetic state, whose order, uneven filling of the orbitals or slight distortion can give a site a gradient or an asymmetry that the structure's symmetry forbids. Where it makes a site's atoms differ, the largest is given. An NQR line leaves out the hyperfine field of that order, which would split it.", "The remaining notes are on the crystal's structure and ground state.", "In our tests on oxides, the gap in r²SCAN with a U missed measured ones by 0.5 eV on average, and was about as often too wide as too narrow.", "r²SCAN+U can choose the wrong magnetic order, or give one to a crystal that really has none."], "caution": "The crystal's structure or ground state is in some doubt; see the notes after the results.", "structure": {"cell": {"a": 8.324, "c": 22.268}, "sites": [["V", "3a", 0, 0, 0.0041], ["Sb", "3a", 0, 0, 0.2146], ["Sb", "3a", 0, 0, 0.5002], ["Sb", "3a", 0, 0, 0.7094], ["P", "9b", 0.0026, 0.2859, 0.106], ["P", "9b", -0.0022, 0.713, 0.6087], ["O", "9b", 0.0808, 0.219, 0.7601], ["O", "9b", -0.0071, 0.8013, 0.5483], ["O", "9b", 0.081, 0.22, 0.058], ["O", "9b", -0.0236, 0.806, 0.2692], ["O", "9b", 0.1444, 0.4598, 0.8338], ["O", "9b", 0.1899, 0.7536, 0.6224], ["O", "9b", 0.1996, 0.7539, 0.3251], ["O", "9b", 0.1299, 0.497, 0.1152]], "relaxed_in": "r²SCAN+U (U = 1 eV on V)", "starting_structure": "a calculated one from the Materials Project"}, "values": {"sites": {"V": {"Vzz_1e21_V_per_m2": 8.3, "asymmetry": 0.0, "isotope": "51V", "quadrupole_coupling_size_MHz": 10.4, "highest_NQR_line_MHz": 2.24}, "Sb1": {"Vzz_1e21_V_per_m2": -1.12, "asymmetry": 0.0, "Vzz_axis": "along c", "isotope": "121Sb", "quadrupole_coupling_size_MHz": 14.8, "highest_NQR_line_MHz": 4.43}, "Sb2": {"Vzz_1e21_V_per_m2": -0.22, "asymmetry": 0.0, "Vzz_axis": "along c", "isotope": "121Sb", "quadrupole_coupling_size_MHz": 2.88, "highest_NQR_line_MHz": 0.863}, "Sb3": {"Vzz_1e21_V_per_m2": 0.069, "asymmetry": 0.0, "Vzz_axis": "along c", "isotope": "121Sb", "quadrupole_coupling_size_MHz": 0.901, "highest_NQR_line_MHz": 0.27}, "P1": {"Vzz_1e21_V_per_m2": -3.6, "asymmetry": 0.2}, "P2": {"Vzz_1e21_V_per_m2": -3.69, "asymmetry": 0.5}, "O1": {"Vzz_1e21_V_per_m2": 14.0, "asymmetry": 0.31, "isotope": "17O", "quadrupole_coupling_size_MHz": 8.65, "highest_NQR_line_MHz": 2.55}, "O2": {"Vzz_1e21_V_per_m2": 14.1, "asymmetry": 0.24, "isotope": "17O", "quadrupole_coupling_size_MHz": 8.71, "highest_NQR_line_MHz": 2.58}, "O3": {"Vzz_1e21_V_per_m2": 9.37, "asymmetry": 0.08, "isotope": "17O", "quadrupole_coupling_size_MHz": 5.8, "highest_NQR_line_MHz": 1.74}, "O4": {"Vzz_1e21_V_per_m2": 13.3, "asymmetry": 0.43, "isotope": "17O", "quadrupole_coupling_size_MHz": 8.23, "highest_NQR_line_MHz": 2.39}, "O5": {"Vzz_1e21_V_per_m2": 14.1, "asymmetry": 0.17, "isotope": "17O", "quadrupole_coupling_size_MHz": 8.72, "highest_NQR_line_MHz": 2.6}, "O6": {"Vzz_1e21_V_per_m2": 9.53, "asymmetry": 0.14, "isotope": "17O", "quadrupole_coupling_size_MHz": 5.9, "highest_NQR_line_MHz": 1.76}, "O7": {"Vzz_1e21_V_per_m2": 12.7, "asymmetry": 0.37, "isotope": "17O", "quadrupole_coupling_size_MHz": 7.88, "highest_NQR_line_MHz": 2.3}, "O8": {"Vzz_1e21_V_per_m2": 13.5, "asymmetry": 0.47, "isotope": "17O", "quadrupole_coupling_size_MHz": 8.35, "highest_NQR_line_MHz": 2.41}}}, "ground_state": {"method": "r²SCAN+U", "program": "dft", "energy_above_hull_meV_per_atom": 0, "magnetic_order": "ferromagnetic", "kind_of_order_is_decided_in_this_method": false}, "notes_on_the_results": {"notes": ["By Löwdin's projections, Sb1's p orbital along the axis of Vzz holds 0.55 electrons, and the two across it 0.55 each on average; Sb2's p orbital along the axis of Vzz holds 0.55 electrons, and the two across it 0.55 each on average; Sb3's p orbital along the axis of Vzz holds 0.55 electrons, and the two across it 0.55 each on average. These counts move charge from anions to cations, so they compare only between sites with like neighbours, and to about 0.03 electron. In our tests an imbalance of under 0.2 electron followed the gradient poorly.", "The remaining notes are on the crystal's structure and ground state.", "The crystal's relaxation moved far from the starting structure.", "The magnetic order is undecided, since the lowest states are too close to rank with confidence. The spins lie 8.3 Å or more apart and hardly couple, so they would be paramagnetic at all but the lowest temperatures.", "The electrons with a U may settle in several states, and this is the lowest that a search found in this cell."]}, "run_times": {"this_property": ["r²SCAN+U single point with electric field gradients (34 atoms, 108 k-points, spin-polarised): 64 s on 16 vCPUs (AMD EPYC).", "r²SCAN+U single point (34 atoms, 108 k-points, spin-polarised): 69 s on 16 vCPUs (AMD EPYC).", "Together these used 35 vCPU-minutes."]}}